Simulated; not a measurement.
{"formula": "Zr2Co3", "space_group": "Fdd2", "property": "orbital make-up of the electronic states", "method": {"name": "r²SCAN, with Löwdin's projections of the states", "program": "our DFT code", "known_error": "In our tests on 61 crystals, our DFT code and VASP agreed within 0.05 eV on a centre and 1 point on a share nine times in ten, but another choice of orbitals often changes a share by 10 to 60% of itself, and typically moves a centre by 0.1 eV, or by 0.3 for an early metal's d and 0.7 for a metal's p."}, "notes": ["Our DFT code projects the states on free atoms' orbitals, made orthogonal by Löwdin's method, and our own script averages over energy, so counts and shares are approximate.", "A shell's centre is the mean energy of the middle 80% of its filled states, over all its element's atoms, and its marks are the means around their 10% and 90% points. Its count includes its share of the bonds, so a formally empty shell has one too.", "Energies are from the Fermi level, and states are counted down to −12 eV, or −17 for Zr 4d. A shell may have gaps between its marks, so its centre is a mean and needn't be a level. Weight in a distant band can pull a mark far out, and the centre too.", "Densities of states are of both spins, and are converged to about 5%, except beside narrow peaks and in dips. Those at the Fermi level are averaged over about 0.1 eV, so beside a steep edge they take in its tail.", "The rest of the states lies in shells that aren't named, such as most elements' outer s, or in no orbital, as between the atoms. Most metals' empty p shells aren't projected on, so their neighbours' counts and shares take in part of that weight.", "The remaining notes are on the crystal's structure and ground state.", "r²SCAN puts the magnetic metals Cr, Fe and Co too low in energy beside many of their compounds, so one that has been made can seem unstable, most of all where that element is among its competing phases.", "r²SCAN can give a metal moments that are too large, or that the real one lacks, and can choose the wrong order."], "caution": "The crystal's structure or ground state is in some doubt; see the notes after the results.", "values": {"filled_shells": {"Zr 4d": {"electrons_per_atom": 3.1, "centre_eV": -2.26, "lower_mark_eV": -4.3, "upper_mark_eV": -0.4}, "Co 3d": {"electrons_per_atom": 7.8, "centre_eV": -2.38, "lower_mark_eV": -4.0, "upper_mark_eV": -0.8}}, "states_at_the_fermi_level_per_eV_per_atom": 0.87, "mean_states_per_eV_per_atom_in_ranges_from_the_fermi_level": {"−1.5 to 0 eV": 1.13, "−0.3 to 0 eV": 0.88, "0 to 0.3 eV": 0.97, "0 to 1.5 eV": 1.09}, "shares_at_the_fermi_level_percent": {"Co 3d": 49, "Zr 4d": 36, "the rest": 15}, "states_at_the_fermi_level_per_eV_per_atom_of_its_element": {"Zr 4d": 0.79, "Co 3d": 0.71}}, "structure": {"cell": {"a": 9.101, "b": 13.312, "c": 5.035}, "sites": [["Zr", "16b", 0.0852, 0.2005, 0], ["Co", "8a", 0, 0, 0.2226], ["Co", "16b", 0.0761, 0.1283, 0.5085]], "relaxed_in": "r²SCAN", "starting_structure": "a calculated one from the Alexandria database"}, "ground_state": {"method": "r²SCAN", "program": "our DFT code", "energy_above_hull_meV_per_atom": 120, "magnetic_order": "antiferromagnetic"}, "notes_on_the_results": {"notes": ["Within 1.5 eV of the Fermi level the density of states, per eV and atom and averaged over about 0.1 eV, is highest (1.48) at the lower end of that range. Within 1.5 eV of the Fermi level it is lowest (0.83) at −0.35 eV.", "The remaining notes are on the crystal's structure and ground state.", "A non-collinear magnetic order, of which none was calculated, is likely to be lower.", "In its magnetic order, a distortion strains the crystal by up to 0.5% and shifts atoms by up to 0.05 Å, which is averaged out in the structure that is given."]}, "run_times": {"this_property": ["Our DFT code, r²SCAN single point with density of states (20 atoms, 210 k-points, 1,040-point k-mesh for the density of states, spin-polarised): 21 min on 16 vCPUs (Intel Xeon)."]}}